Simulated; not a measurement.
{"formula": "NiNb2O6", "space_group": "P4_2/mnm", "property": "relaxed structure and formation energy", "method": {"name": "r²SCAN+U (U = 2.4 eV on Ni)", "program": "dft", "known_error": "On oxides and halides with a U in our tests, it missed measured formation enthalpies by 0.03 eV per atom and volumes by 1% on average. Its competing phases and elements may have used any of our builds. Put on one zero, their energies agreed within 0.13 meV per atom in nine of ten, but about one magnetic run in fifty ended in another state."}, "notes": ["A learned potential took the relaxation's first steps, and DFT finished it. No distortion of lower symmetry was looked for, except any that an order of spins or orbitals brings, so the crystal may be unstable against one.", "The hull is built from a list of measured and predicted phases of these elements, in the same method. Most of those were relaxed by a learned potential and then loosely by DFT, which in a few left the potential's cell as it was.", "The energies of the metals with a U, and of O₂, F₂ and Cl₂, each have a shift that is fitted to measured formation enthalpies.", "A label such as O1 counts that element's sites, in the structure's order.", "The formation energy is relative to Ni's fitted energy, bcc Nb and O₂'s fitted energy.", "The relaxed crystal is itself among the listed phases, one from the Materials Project.", "Its gap is called direct or indirect in the zone of the magnetic cell, which is twice as large as the crystal's primitive cell and folds its bands.", "In our tests on oxides of divalent Mn or Ni, the gap in r²SCAN with a U was mostly too narrow, by up to 1.8 eV.", "r²SCAN+U can choose the wrong magnetic order, or give one to a crystal that really has none."], "values": {"formation_energy_eV_per_atom": -2.62, "energy_above_hull_meV_per_atom": 30, "band_gap_eV": 2.63, "gap_is_direct": false, "least_direct_gap_eV": 2.69, "density_g_per_cm3": 5.55, "volume_Å3_per_atom": 11.32, "magnetic_order": "antiferromagnetic", "kind_of_order_is_decided_in_this_method": true, "net_moment_μB_per_formula_unit": 0.0, "dimensions_of_bonding": 3, "is_polar": false, "nearest_neighbours_Å": {"Nb–O": 1.97, "Ni–O": 2.07}, "neighbours": {"Ni": "6 O (2 at 2.07 and 4 at 2.08 Å) [NiO₆ octahedron, angles 81 to 99°]", "Nb": "6 O (2 at 1.97 and 4 at 1.99 Å) [NbO₆ octahedron, angles 79 to 97°]", "O1": "2 Nb at 1.99 Å and 1 Ni at 2.07 Å", "O2": "2 Nb at 1.97 and 1.99 Å and 1 Ni at 2.08 Å"}, "shortest_distances_of_other_pairs_Å": {"Ni–Nb": 3.02, "Nb–Nb": 3.07}, "lowest_mixture_of_other_formulas": [{"formula": "Nb2O5", "space_group": "C2/c", "share_of_atoms": 0.583, "formation_energy_eV_per_atom": -2.995, "structure_is_from": "the Materials Project"}, {"formula": "Ni4Nb2O9", "space_group": "Pbcn", "share_of_atoms": 0.417, "formation_energy_eV_per_atom": -2.071, "structure_is_from": "the Materials Project"}], "energy_above_that_mixture_meV_per_atom": -10}, "measured": ["Measured on NiNb2O6 (columbite-type orthorhombic, Pbcn): band gap 2.2 eV.", "Measured on Nb2NiO6 (Pbcn): volume 11.09 Å³/atom (diffraction)."], "structure": {"cell": {"a": 4.733, "c": 9.098}, "sites": [["Ni", "2a", 0, 0, 0], ["Nb", "4e", 0, 0, 0.3315], ["O", "4f", 0.3097, 0.3097, 0], ["O", "8j", 0.2976, 0.2976, 0.3262]], "relaxed_in": "r²SCAN+U (U = 2.4 eV on Ni)", "before_relaxation": {"source": "a calculated one from the Materials Project", "space_group": "P4_2/mnm", "cell": {"a": 4.803, "c": 9.194}, "sites": [["Ni", "2a", 0, 0, 0], ["Nb", "4e", 0, 0, 0.3313], ["O", "4f", 0.3088, 0.3088, 0], ["O", "8j", 0.2981, 0.2981, 0.3268]]}}, "notes_on_the_results": {"notes": ["Through its 6 O, Ni shares edges with 2 Nb, and corners with 8 Nb. Through its 6 O, Nb shares edges with 1 Ni and 1 Nb, and corners with 4 Ni and 4 Nb (Nb–O–Nb 135°).", "The crystal lies 30 meV per atom above another structure of this formula, a measured one (COD 2002316) in space group Pbcn. That structure has a formation energy of −2.650 eV per atom and 11.2 Å³ per atom, and is listed with 36 atoms in its primitive cell. On its own mesh of k-points, that structure's gap is 3.2 eV in r²SCAN+U (a full calculation may find another magnetic order, and a gap that differs by about 1 eV).", "Occupations of the d shells' natural orbitals, out of 1 for each spin, with U = 2.4 eV on Ni: Ni, majority 1.00 × 3, 0.99 × 2 and minority 1.00, 0.99 × 2, 0.14, 0.13."]}, "run_times": {"relaxation_and_ground_state": ["r²SCAN+U single point, 9 runs: from 8 s (18 atoms, 75 k-points, light settings) to 2.0 min (36 atoms, 96 k-points, spin-polarised) on 4 vCPUs, summing to 4.8 min.", "r²SCAN+U single point, 2 runs (spin-polarised): 9 s (36 atoms, 32 k-points, light settings) and 25 s (18 atoms, 192 k-points) on 16 vCPUs.", "r²SCAN+U relaxation (18 atoms, 75 k-points, spin-polarised, 6 steps): 29 s on 4 vCPUs (AMD EPYC).", "r²SCAN+U single point with band energies (36 atoms, 96 k-points, bands at 54 k-points, spin-polarised): 6 s on one H100 GPU.", "r²SCAN+U single point with band energies (36 atoms, 96 k-points, bands at 15 k-points, spin-polarised): 4.1 min on 4 vCPUs (Intel Xeon 6975P-C).", "Together these used 47 vCPU-minutes and 6 s of an H100."]}}